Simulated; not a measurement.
{"material": "amorphous As₂₅Se₅₄Te₂₁", "nominal_atomic_percent": {"As": 25.0, "Se": 54.0, "Te": 21.0}, "how_its_cells_were_made": "A learned potential (a NEP) cooled 6 melts of about 100 atoms (starting temperature 1200 K) at 0.7 K/ps, under 0.3 GPa, and another, PET-MAD, annealed them. VASP, in r²SCAN+rVV10 without spin, then relaxed each glass's atoms and volume at 0 K. The melts were cooled under a load, which was chosen to bring six trial glasses near their measured densities. So fast a quench leaves more disorder than a real glass has, and the composition may really crystallise or unmix.", "cell": "Number 2 of 6. One cell's values scatter about the glass's.", "atoms_in_the_cell": {"As": 26, "Se": 56, "Te": 22}, "structure": {"method": "A learned potential's quench, last relaxed in r²SCAN+rVV10 by our DFT code.", "cubic_cell_side_angstrom": 14.743, "positions_angstrom": {"As": [[5.32, 12.03, 11.88], [12.51, 10.71, 3.97], [3.39, 14.13, 3.13], [7.38, 13.24, 7.88], [0.95, 0.66, 11.86], [0.79, 6.58, 10.24], [0.97, 14.02, 0.41], [8.71, 11.66, 12.79], [6.64, 1.0, 3.76], [13.33, 2.1, 14.53], [6.62, 4.99, 9.47], [7.47, 2.25, 0.35], [2.54, 0.99, 8.88], [2.52, 10.77, 10.43], [11.91, 11.1, 14.14], [0.3, 12.71, 4.3], [2.85, 10.09, 6.79], [8.89, 6.46, 1.13], [4.28, 6.33, 7.19], [7.06, 8.94, 7.91], [7.41, 9.04, 0.4], [1.97, 6.5, 2.03], [9.21, 2.6, 10.86], [14.73, 5.45, 13.89], [6.17, 5.26, 14.15], [3.88, 12.42, 6.53]], "Se": [[9.18, 13.12, 6.26], [12.72, 6.67, 13.27], [3.06, 1.64, 11.14], [6.5, 7.46, 9.74], [10.93, 2.09, 14.21], [10.2, 9.73, 13.06], [7.69, 4.74, 2.38], [10.64, 2.78, 8.92], [13.12, 6.33, 10.14], [9.27, 8.06, 7.33], [5.57, 1.78, 1.76], [11.74, 10.53, 6.25], [4.44, 0.68, 4.83], [11.98, 1.32, 5.48], [8.82, 0.19, 10.74], [3.57, 9.22, 8.88], [10.47, 10.74, 2.68], [0.96, 4.73, 11.84], [13.38, 2.53, 2.15], [13.34, 1.97, 7.25], [7.76, 0.01, 14.15], [7.06, 11.41, 14.57], [3.38, 11.95, 4.2], [5.31, 8.03, 0.19], [0.45, 10.91, 1.48], [4.13, 12.66, 9.87], [4.48, 4.65, 10.53], [11.35, 2.7, 11.93], [3.11, 8.51, 2.71], [3.77, 4.82, 1.62], [9.65, 1.17, 2.61], [12.68, 13.09, 3.79], [12.53, 7.09, 0.94], [8.43, 5.87, 13.57], [1.96, 13.52, 12.99], [7.17, 0.82, 7.28], [12.14, 7.18, 4.23], [3.0, 5.51, 5.31], [5.95, 4.59, 7.18], [0.5, 14.6, 9.62], [1.6, 7.19, 14.48], [8.94, 4.23, 5.83], [13.37, 14.46, 14.55], [0.8, 8.6, 11.43], [13.44, 11.7, 12.41], [6.13, 2.96, 13.21], [1.05, 0.1, 3.54], [9.19, 8.95, 3.63], [5.81, 1.77, 8.97], [1.74, 3.28, 8.42], [0.5, 13.32, 6.66], [6.19, 11.8, 6.29], [7.3, 10.93, 10.95], [7.13, 9.6, 2.79], [6.89, 13.37, 3.2], [3.84, 10.14, 12.32]], "Te": [[10.9, 11.87, 9.64], [13.61, 5.21, 5.18], [12.09, 13.65, 11.43], [8.85, 13.81, 1.56], [5.48, 5.58, 3.41], [9.94, 5.1, 8.0], [10.98, 3.52, 4.44], [4.78, 6.51, 12.35], [14.02, 9.45, 14.51], [5.69, 8.14, 5.82], [1.17, 3.34, 2.15], [11.18, 13.81, 7.65], [0.77, 9.15, 3.48], [0.95, 7.08, 6.0], [12.57, 8.13, 6.64], [6.31, 0.31, 11.05], [11.05, 5.02, 1.48], [0.5, 10.99, 7.65], [0.84, 2.77, 6.14], [9.87, 8.21, 9.85], [2.09, 1.66, 0.12], [12.59, 8.87, 9.85]]}}, "density": {"method": "The volume that VASP's r²SCAN+rVV10 gave after the learned potential's quench.", "known_error": "It was about 4% under the measured density in 32 chalcogenide glasses and films.", "g_per_cm3": 4.76}, "thermal_conductivity": {"method": "Calculated by the harmonic theory of Allen and Feldman, in r²SCAN+rVV10 without spin, by our plane-wave PAW DFT code. That relaxed the cell's atoms again at its volume, to 0.003 eV/Å, and found its force constants by perturbation theory, at 300 eV and Γ. They were interpolated to 4×4×4 wavevectors. The long-ranged forces of the Born charges are left out in this cell, where the filled and empty levels at that k-point, which may be a defect's, lie within 0.5 eV, and the levels there are smeared by 0.05 eV. A mode's diffusivity sums its couplings to the others by the heat flux, and we gave that sum's delta function a Gaussian's standard deviation of 0.31 meV, which is four spacings of the lower half of the modes. The modes have Bose–Einstein statistics, and the structure is frozen at every temperature. Anharmonicity, the long free paths of sound waves, any electrons' heat and a film's interfaces are left out.", "known_error": "It usually reads low, and it failed its check on changes. For about 35 chalcogenide glasses and films at room temperature, it gave a median of about 0.75 of the measured value, and 0.6 to 1.15 for eight in ten. Most bulk selenides read about 0.7, as did Ge₂Sb₂Te₅, the best-measured film, while one laboratory's films and two Te-rich glasses mostly read high. It followed the changes among bulk Ge–Ga–Se glasses, but among like tellurides it did worse than assuming none. Other temperatures are unchecked, and many such glasses soften or crystallise below 600 K.", "cautions": ["Some of these results are doubtful; see the notes after them."], "at_300_k_w_per_m_k": 0.148, "along_x_y_and_z_at_300_k_w_per_m_k": [0.157, 0.142, 0.144], "by_temperature_w_per_m_k": {"100 K": 0.137, "150 K": 0.143, "200 K": 0.146, "250 K": 0.147, "300 K": 0.148, "400 K": 0.148, "500 K": 0.149, "600 K": 0.149}, "notes_on_the_results": {"cautions": ["In this cell, some interpolated modes away from Γ are imaginary, and are left out."]}}, "run_times": ["r²SCAN+rVV10 relaxation, perturbation theory and Allen–Feldman sums in our DFT code (104 atoms): 2,982 s on 16 vCPUs (AMD EPYC)."]}